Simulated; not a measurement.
{"formula": "Na15Pb4", "space_group": "I-43d", "property": "magnetic ground state among collinear orders", "method": {"name": "r²SCAN", "program": "dft", "known_error": "On metals with no moment on V to Ni or in an f shell in our tests, it told rightly whether a magnet has a net moment or is an antiferromagnet in 4 of 7, gave moments to 7 of 18 that have no magnetic order, and made weak magnets' moments several times too large. Its competing phases and elements may have used any of our builds. Put on one zero, their energies agreed within 0.13 meV per atom in nine of ten, but about one magnetic run in fifty ended in another state."}, "notes": ["The moments are spins alone, and a site's is that within a sphere whose radius is about 0.4 of its atom's shortest bond.", "The values with spin–orbit coupling rest on a further run, with no atom moved and the spins started along c. All the others leave it out."], "caution": "Some of these results are doubtful; see the notes after them.", "structure": {"cell": {"a": 13.204}, "sites": [["Na", "12a", 0.375, 0, 0.25], ["Na", "48e", 0.0392, 0.3761, 0.1517], ["Pb", "16c", 0.2083, 0.2083, 0.2083]], "relaxed_in": "r²SCAN", "starting_structure": "a measured one from the Crystallography Open Database"}, "values": {"magnetic_order": "ferromagnetic", "kind_of_order_is_decided_in_this_method": false, "net_moment_μB_per_formula_unit": 0.71, "magnetisation_T": 0.014, "site_moments_μB": {"Pb": 0.08}, "spin_polarisation_at_fermi_level_percent": -36, "with_spin_orbit": {"net_spin_moment_μB_per_formula_unit": 0.0}, "without_it_on_the_same_k_points": {"net_spin_moment_μB_per_formula_unit": 0.73}, "list_of_orders": [{"order": "parallel spins", "energy_meV_per_magnetic_atom": 0}, {"order": "no moments", "energy_meV_per_magnetic_atom": 1.9}]}, "ground_state": {"method": "r²SCAN", "program": "dft", "energy_above_hull_meV_per_atom": 0}, "notes_on_the_results": {"notes": ["By their coarse meshes of k-points, the list's energies can be several meV off.", "The polarisation is averaged over about 0.1 eV, and is negative since it favours the minority spin.", "The magnetic order is undecided, since the lowest states are too close to rank with confidence. One of them has no moments, and the values are for another. DFT often gives a metal weak moments that the real one lacks, so this one's may not be real.", "This is the lowest state found from six collinear starts. The list's distances and energies, per Pb, are from rougher runs with fewer k-points, on the structure relaxed from parallel spins. With the full k-points, and relaxed only where that promised a gain, the best other state lies 1.5 meV per Pb higher.", "Its states at the Fermi level have no value with spin–orbit coupling, since the ground state and the further runs with it and without it don't all have the same net moment, which may or may not be the coupling's doing.", "The moments vanish in a run with spin–orbit coupling, so the magnetic order that is given may exist only without it."]}}